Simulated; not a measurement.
{"formula": "Ca3RhIn3Ge2", "space_group": "P-62m", "property": "Bader charges", "method": {"name": "r²SCAN, with Bader's analysis of the density", "program": "our DFT code", "known_error": "In our tests on over 100 crystals, our DFT code's and VASP's mean charges of an element differed by 0.01 e in the median, and by about 0.3 e at most, in perchlorates, where our DFT code's match a calculation with all the electrons."}, "notes": ["A Bader charge is not an oxidation state: in a salt it's usually smaller, and in an alloy it also counts how the atoms share the space.", "Our own script averages the atoms' charges, and gives any maximum of the density on a bond between two like atoms of a non-metal or metalloid to those atoms.", "Electrons between the atoms, as in an electride, count as an atom's unless the density has a maximum there."], "structure": {"cell": {"a": 7.339, "c": 4.392}, "sites": [["Ca", "3f", 0.4143, 0, 0], ["Rh", "1a", 0, 0, 0], ["In", "3g", 0.7579, 0, 0.5], ["Ge", "2d", "1/3", "2/3", 0.5]], "relaxed_in": "r²SCAN", "starting_structure": "a calculated one from the Alexandria database"}, "values": {"mean_charges_e": {"Ca": 1.36, "Rh": -1.28, "In": 0.0, "Ge": -1.41}, "mean_basin_volumes_Å3": {"Ca": 14.2, "Rh": 25.8, "In": 24.5, "Ge": 31.5}}, "ground_state": {"method": "r²SCAN", "program": "our DFT code", "energy_above_hull_meV_per_atom": 43, "magnetic_order": "none"}, "run_times": {"this_property": ["Our DFT code, r²SCAN single point with Bader charges (9 atoms, 539 k-points): 34 s on 4 vCPUs (AMD EPYC)."]}}